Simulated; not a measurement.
{"formula": "NbCo3In2", "space_group": "P4/mmm", "property": "electric field gradients and quadrupole couplings", "method": {"name": "r²SCAN", "program": "dft", "known_error": "In our tests on 74 crystals, none a known magnet or with a U, 83 quadrupole couplings lay typically 10% from the measured ones, but small ones can be far off, and in four salts with nearly degenerate d orbitals Fe's Mössbauer splittings were mostly 1.6 to 3 times too large."}, "notes": ["The gradients are for atoms at rest. Vzz is the tensor's principal value of largest size. A coupling is the size of eQVzz/h, for the isotope's tabulated quadrupole moment Q (Stone, IAEA, INDC(NDS)-0833, 2021). A site's number counts its element's sites in the structure's order.", "Spin–orbit coupling is left out, which can move the gradients at and beside In. In our tests it moved some heavy elements' by next to nothing, and Bi's in Bi₂Se₃ by over half.", "The gradients are those of the magnetic state, whose order, uneven filling of the orbitals or slight distortion can give a site a gradient or an asymmetry that the structure's symmetry forbids. Where it makes a site's atoms differ, the largest is given. An NQR line leaves out the hyperfine field of that order, which would split it.", "The remaining notes are on the crystal's structure and ground state.", "r²SCAN puts the magnetic metals Cr, Fe and Co too low in energy beside many of their compounds, so one that has been made can seem unstable, most of all where that element is among its competing phases.", "r²SCAN can give a metal moments that are too large, or that the real one lacks, and can choose the wrong order."], "caution": "Some of these results are doubtful; see the notes after them.", "structure": {"cell": {"a": 3.108, "c": 9.405}, "sites": [["Nb", "1a", 0, 0, 0], ["Co", "1d", 0.5, 0.5, 0.5], ["Co", "2h", 0.5, 0.5, 0.1529], ["In", "2g", 0, 0, 0.329]], "relaxed_in": "r²SCAN", "starting_structure": "a guess, made by putting other elements into a known structure and scaling its cell"}, "values": {"sites": {"Nb": {"Vzz_1e21_V_per_m2": 5.77, "asymmetry": 0.0, "isotope": "93Nb", "quadrupole_coupling_size_MHz": 44.7, "highest_NQR_line_MHz": 7.44}, "Co1": {"Vzz_1e21_V_per_m2": 0.18, "asymmetry": 0.0, "isotope": "59Co", "quadrupole_coupling_size_MHz": 1.85, "highest_NQR_line_MHz": 0.395}, "Co2": {"Vzz_1e21_V_per_m2": -1.22, "asymmetry": 0.0, "isotope": "59Co", "quadrupole_coupling_size_MHz": 12.4, "highest_NQR_line_MHz": 2.66}, "In": {"Vzz_1e21_V_per_m2": -5.82, "asymmetry": 0.0, "Vzz_axis": "along c", "isotope": "115In", "quadrupole_coupling_size_MHz": 109, "highest_NQR_line_MHz": 18.1}}}, "ground_state": {"method": "r²SCAN", "program": "dft", "energy_above_hull_meV_per_atom": 116, "magnetic_order": "antiferromagnetic"}, "notes_on_the_results": {"notes": ["By Löwdin's projections, In's p orbital along the axis of Vzz holds 0.91 electrons, and the two across it 0.80 each on average. These counts move charge from anions to cations, so they compare only between sites with like neighbours, and to about 0.03 electron. In our tests an imbalance of under 0.2 electron followed the gradient poorly.", "At Nb, Co1 and Co2, a coarser mesh of k-points may change the gradient by up to a quarter, or by 0.04 × 10²¹ V/m² where it is small."]}, "run_times": {"this_property": ["r²SCAN single point with electric field gradients, 2 runs (12 atoms, spin-polarised): 26 s (512 k-points) and 32 s (1,125 k-points) on 16 vCPUs (AMD EPYC).", "r²SCAN single point (12 atoms, 512 k-points, spin-polarised): 27 s on 16 vCPUs (AMD EPYC).", "Together these used 23 vCPU-minutes."]}}